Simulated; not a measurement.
{"formula": "LaY2Ru", "space_group": "Pnma", "property": "orbital make-up of the electronic states", "method": {"name": "r²SCAN, with Löwdin's projections of the states", "program": "our DFT code", "known_error": "In our tests on 61 crystals, our DFT code and VASP agreed within 0.05 eV on a centre and 1 point on a share nine times in ten, but another choice of orbitals often changes a share by 10 to 60% of itself, and typically moves a centre by 0.1 eV, or by 0.3 for an early metal's d and 0.7 for a metal's p."}, "notes": ["Our DFT code projects the states on free atoms' orbitals, made orthogonal by Löwdin's method, and our own script averages over energy, so counts and shares are approximate.", "A shell's centre is the mean energy of the middle 80% of its filled states, over all its element's atoms, and its marks are the means around their 10% and 90% points. Its count includes its share of the bonds, so a formally empty shell has one too.", "Energies are from the Fermi level, and states are counted down to −12 eV, or −17 for La 5d and Y 4d. A shell may have gaps between its marks, so its centre is a mean and needn't be a level. Weight in a distant band can pull a mark far out, and the centre too.", "Densities of states are of both spins, and are converged to about 5%, except beside narrow peaks and in dips. Those at the Fermi level are averaged over about 0.1 eV, so beside a steep edge they take in its tail.", "The rest of the states lies in shells that aren't named, such as most elements' outer s, or in no orbital, as between the atoms. Most metals' empty p shells aren't projected on, so their neighbours' counts and shares take in part of that weight.", "The d shells of La and Y are wide enough to take in part of the neighbours' states, so their weight in the filled states and at the Fermi level can be too high.", "The f shell of La is empty in the free atom, so its count is mixed in from other states, and its weight in the filled states and at the Fermi level depends much on the projection."], "caution": "The crystal's structure or ground state is in some doubt; see the notes after the results.", "structure": {"cell": {"a": 7.242, "b": 9.536, "c": 6.574}, "sites": [["La", "4c", 0.0607, 0.25, 0.1288], ["Y", "8d", 0.1697, 0.067, 0.6719], ["Ru", "4c", 0.3727, 0.25, 0.9679]], "relaxed_in": "r²SCAN", "starting_structure": "a calculated one from the Alexandria database"}, "values": {"filled_shells": {"La 5d": {"electrons_per_atom": 2.4, "centre_eV": -1.74, "lower_mark_eV": -2.9, "upper_mark_eV": -0.3}, "La 4f": {"electrons_per_atom": 0.2, "centre_eV": -1.7, "lower_mark_eV": -2.7, "upper_mark_eV": -0.3}, "Y 4d": {"electrons_per_atom": 1.9, "centre_eV": -1.4, "lower_mark_eV": -2.8, "upper_mark_eV": -0.2}, "Ru 4d": {"electrons_per_atom": 7.4, "centre_eV": -2.14, "lower_mark_eV": -2.8, "upper_mark_eV": -1.3}}, "states_at_the_fermi_level_per_eV_per_atom": 0.92, "mean_states_per_eV_per_atom_in_ranges_from_the_fermi_level": {"−1.5 to 0 eV": 0.83, "−0.3 to 0 eV": 0.9, "0 to 0.3 eV": 0.86, "0 to 1.5 eV": 1.1}, "shares_at_the_fermi_level_percent": {"Y 4d": 50, "La 5d": 24, "Ru 4d": 9, "La 4f": 3, "the rest": 15}, "states_at_the_fermi_level_per_eV_per_atom_of_its_element": {"La 5d": 0.87, "La 4f": 0.093, "Y 4d": 0.92, "Ru 4d": 0.35}}, "ground_state": {"method": "r²SCAN", "program": "our DFT code", "energy_above_hull_meV_per_atom": 0, "magnetic_order": "ferromagnetic", "kind_of_order_is_decided_in_this_method": false}, "notes_on_the_results": {"notes": ["Within 1.5 eV of the Fermi level the density of states, per eV and atom and averaged over about 0.1 eV, is highest (1.35) at +0.75 eV. Within 1.5 eV of the Fermi level it is lowest (0.61) at −0.80 eV.", "The remaining notes are on the crystal's structure and ground state.", "DFT often gives a metal weak moments that the real one lacks, so this one's may not be real."]}, "run_times": {"this_property": ["Our DFT code, r²SCAN single point with density of states (16 atoms, 120 k-points, 630-point k-mesh for the density of states, spin-polarised): 2.3 min on 16 vCPUs (AMD EPYC)."]}}